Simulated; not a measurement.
{"formula": "BaCu(SO4)2", "space_group": "P-1", "property": "magnetic ordering temperature, exchange couplings and magnons", "method": {"name": "r²SCAN+U (U = 3 eV on Cu) fit to collinear orders' energies, with a classical Monte Carlo", "program": "The DFT code and UppASD 6.0.2", "known_error": "Our tests had too few crystals with such spins to give its error."}, "notes": ["These values belong to the calculated collinear order, which may well not be the real one, and another order would have others.", "The couplings are from the energies of collinear orders, with the relaxed crystal held. 17 runs were made, in cells of up to 48 atoms. The k-meshes have 18 to 36 points.", "Without a U, this fit gave KCuF₃ five times its measured temperature, so with spins on Cu its temperatures may be far too high.", "The Curie–Weiss temperature is much rougher than an ordering temperature, and can have the wrong sign where couplings compete.", "A coupling's neighbours are the number of such pairs that an atom of its first site has, on average.", "With the same couplings, quantum spins S would have mean-field and Curie–Weiss temperatures (S + 1)/S times as large as these classical ones.", "With a U the couplings and magnons may still be too strong. Classical spins order too low, which can hide that in the temperature.", "The remaining notes are on the crystal's structure and ground state.", "In our tests on ten oxides and oxychlorides of divalent Cu, the gap in r²SCAN with a U missed measured ones by 0.4 eV on average, and was from 1.0 too narrow to 0.4 too wide.", "r²SCAN+U can choose the wrong magnetic order, or give one to a crystal that really has none.", "With a U, an order of the d orbitals can distort a crystal far more than it really does."], "caution": "Some of these results are doubtful; see the notes after them.", "structure": {"cell": {"a": 4.776, "b": 4.896, "c": 7.843, "alpha": 88.21, "beta": 72.61, "gamma": 61.64}, "sites": [["Ba", "1a", 0, 0, 0], ["Cu", "1g", 0, 0.5, 0.5], ["S", "2i", 0.4972, 0.2596, 0.7282], ["O", "2i", 0.1756, 0.7417, 0.3343], ["O", "2i", 0.2431, 0.5175, 0.6621], ["O", "2i", 0.3731, 0.3271, 0.9286], ["O", "2i", 0.4622, 0.0458, 0.3212]], "relaxed_in": "r²SCAN+U (U = 3 eV on Cu)", "starting_structure": "a calculated one from the Alexandria database"}, "values": {"neel_temperature_K": 0.43, "mean_field_temperature_K": 1.5, "curie_weiss_temperature_K": -1.4, "model_keeps_the_order": true, "magnon_bandwidth_meV": 0.81, "fastest_magnon_speed_km_per_s": 0.52, "mean_spins_with_what_they_induce_μB": {"Cu": 1.0}, "chief_couplings": [{"pair": "Cu–Cu", "distance_Å": 4.78, "neighbours": 2, "spins": "opposed", "J_meV": -0.17}, {"pair": "Cu–Cu", "distance_Å": 4.9, "neighbours": 2, "spins": "parallel", "J_meV": 0.01}, {"pair": "Cu–Cu", "distance_Å": 4.96, "neighbours": 2, "spins": "opposed", "J_meV": -0.01}]}, "ground_state": {"method": "r²SCAN+U", "program": "dft", "energy_above_hull_meV_per_atom": 27, "magnetic_order": "antiferromagnetic", "kind_of_order_is_decided_in_this_method": false}, "notes_on_the_results": {"notes": ["They are fitted to E = −Σ J e·e over pairs of unit vectors, so a positive J favours parallel spins. There are 7 couplings, out to 8.4 Å, which take in those of longer bonds. Of the couplings, 4 are too small to tell from none, and taken as none. The fit has no separate term for one bond within that reach, at 8.31 Å, so its coupling is either missing or taken in by others. The fit misses the energies by 0.01 meV per spin, where those energies span 0.38 meV per spin.", "All of one atom's couplings add up to: Cu +0.39 meV. In such a sum each counts as positive where it favours this order. In the model, parallel spins lie 0.37 meV per spin above this order, with the structure held.", "In the model this order is stable against every small turn, so no spiral, canting or other order lies lower.", "In one direction its order has next to no stiffness, since its layers or chains are hardly coupled or since couplings cancel, and a lone layer or chain of such spins never quite orders. So the Monte Carlo's figure is only an estimate: the temperature at which the order spreads across the finite sample that was simulated, or across one of its layers. Whether and where the real crystal orders would depend on its anisotropy and on quantum fluctuations, which are left out.", "The magnons are from linear spin-wave theory without anisotropy. The long waves' speed in the slowest direction couldn't be settled.", "The remaining notes are on the crystal's structure and ground state.", "The crystal's relaxation began in space group R-3 with 12 atoms in the primitive cell, and didn't keep that symmetry.", "The magnetic order is undecided, since the lowest states are too close to rank with confidence.", "The gap depends on the order: in r²SCAN+U and on the same k-points, another state, with a net moment of 1.0 μB per formula unit, has a gap that is 0.11 eV narrower."]}, "run_times": {"this_property": ["r²SCAN+U single point, 17 runs (spin-polarised): from 12 s (24 atoms, 36 k-points) to 34 s (48 atoms, 3×3×3 k-mesh) on 16 vCPUs (AMD EPYC), summing to 6.1 min.", "UppASD, classical Heisenberg Monte Carlo temperature scan with the model's ground state and spin waves (2 spins and 6 couplings per cell, supercells of some thousands of spins): 34 s on 16 vCPUs (AMD EPYC).", "Together these used 1.8 vCPU-hours."]}}